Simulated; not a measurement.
{"formula": "Ba5SrTe6", "space_group": "C2/m", "property": "spin–orbit splittings at the band edges", "method": {"name": "r²SCAN with spin–orbit coupling", "program": "dft", "known_error": "In our tests on 11 semiconductors with no atom heavier than tellurium, r²SCAN's split-off energies were typically 5% under the measured ones (in Carrier and Wei, arXiv:cond-mat/0403409), while its gaps are usually too narrow, and its spin splittings have had only one test against measurement (Sakano et al., arXiv:1205.3005)."}, "notes": ["The bands, and so the gap, were made self-consistent with spin–orbit coupling, with no atom moved.", "The crystal has an inversion, which with time reversal keeps every level twofold, so no band's spins are split.", "Coordinates of k are in the reciprocal axes of the conventional cell.", "The remaining notes are on the crystal's structure and ground state.", "The gap in r²SCAN+rVV10 is typically 20 to 30% too narrow, by our tests.", "With spin–orbit coupling a gap in r²SCAN+rVV10 is usually too narrow, so it needn't be nearer the real one than the gap without."], "values": {"r²SCAN_gap_without_the_coupling_eV": 1.98, "r²SCAN_gap_with_the_coupling_eV": 1.71, "valence_top_at": "Γ", "conduction_bottom_at": "zone-boundary point k = (0.5, 0.5, −0.5)", "valence_spin_splitting_meV": 0, "valence_spin_splitting_coefficient_α_eV_Å": 0, "conduction_spin_splitting_meV": 0, "conduction_spin_splitting_coefficient_α_eV_Å": 0}, "structure": {"cell": {"a": 8.526, "b": 14.764, "c": 8.524, "beta": 109.49}, "sites": [["Ba", "2a", 0, 0, 0], ["Ba", "4g", 0, 0.3319, 0], ["Ba", "4h", 0, 0.1662, 0.5], ["Sr", "2d", 0, 0.5, 0.5], ["Te", "4i", 0.2563, 0, 0.7464], ["Te", "8j", 0.2447, 0.337, 0.7453]], "relaxed_in": "r²SCAN+rVV10", "starting_structure": "a calculated one from the Alexandria database"}, "ground_state": {"method": "r²SCAN+rVV10", "program": "dft", "energy_above_hull_meV_per_atom": 6, "magnetic_order": "none"}, "notes_on_the_results": {"notes": ["Without the coupling, the valence edge at Γ has three levels within 2.8 meV. With it, the second pair of levels there lies 1.5 meV lower than the first, and the third 832 meV lower. The closest fit to one threefold level has a split-off energy of 831 meV. That doesn't count as a value, since without the coupling another level lies 850 meV lower, and the coupling here may be strong enough to mingle the two.", "Without the coupling, the conduction edge isn't a threefold level that lies clear of the other bands, so it gets no split-off energy."]}, "run_times": {"this_property": ["r²SCAN single point (12 atoms, 3×3×3 k-mesh): 14 s on 4 vCPUs (AMD EPYC).", "r²SCAN single point (12 atoms, 100 k-points): 14 s on 16 vCPUs (AMD EPYC).", "r²SCAN single point with band energies, 3 runs (12 atoms, 3×3×3 k-mesh): from 15 s (bands at 47 k-points) to 17 s (bands at 51 k-points) on 16 vCPUs (AMD EPYC), summing to 49 s.", "r²SCAN+SOC single point with band energies (12 atoms, 3×3×3 k-mesh, with a search for the band edges over many further k-points): 28 s on 16 vCPUs (AMD EPYC).", "Together these used 25 vCPU-minutes."]}}